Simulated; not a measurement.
{"formula": "Cs2Li2US4", "space_group": "C2/m", "property": "magnetic ground state among collinear orders", "method": {"name": "r²SCAN+rVV10", "program": "dft", "known_error": "On compounds of Ce, Yb and the actinides in our tests, it told rightly whether a magnet has a net moment or is an antiferromagnet in 29 of 41, and gave moments to 30 of 43 that have no magnetic order. Its competing phases and elements may have used any of our builds. Put on one zero, their energies agreed within 0.13 meV per atom in nine of ten, but about one magnetic run in fifty ended in another state."}, "notes": ["The moments are spins alone, and a site's is that within a sphere whose radius is about 0.4 of its atom's shortest bond.", "A label such as S1 counts that element's sites, in the structure's order.", "A partly filled 5f shell has several states in r²SCAN, and a calculation can end in one that is up to 0.1 eV per atom above the lowest, with another gap and another ranking of the magnetic orders.", "The moments on uranium are the spins alone, without the orbital moment, which opposes the spin and is usually as large or larger. The real moments on uranium, and their order, may be quite different, or they may vanish.", "r²SCAN puts the filled 5f levels of uranium too high and the empty ones too low, so the real gap may be much wider than r²SCAN's."], "caution": "Some of these results are doubtful; see the notes after them.", "values": {"magnetic_order": "ferromagnetic", "kind_of_order_is_decided_in_this_method": false, "net_moment_μB_per_formula_unit": 2.0, "magnetisation_T": 0.1, "site_moments_μB": {"U": 1.92, "S1": -0.03, "S2": -0.04}, "list_of_orders": [{"order": "spins opposed in none of the U–U pairs at 4.16 Å, none at 7.78 Å and half at 7.90 Å", "energy_meV_per_magnetic_atom": -0.3}, {"order": "spins opposed in none of the U–U pairs at 4.16 Å, half at 7.78 Å and all at 7.90 Å", "energy_meV_per_magnetic_atom": -0.3}, {"order": "spins opposed in none of the U–U pairs at 4.16 Å, half at 7.78 Å and none at 7.90 Å", "energy_meV_per_magnetic_atom": -0.2}, {"order": "spins opposed in none of the U–U pairs at 4.16 Å, none at 7.78 Å and all at 7.90 Å", "energy_meV_per_magnetic_atom": 0.0}, {"order": "parallel spins", "energy_meV_per_magnetic_atom": 0}, {"order": "spins opposed in all of the U–U pairs at 4.16 Å, all at 7.78 Å and all at 7.90 Å", "energy_meV_per_magnetic_atom": 14.3}]}, "structure": {"cell": {"a": 15.004, "b": 4.16, "c": 7.898, "beta": 108.65}, "sites": [["Cs", "4i", 0.14, 0, 0.5623], ["Li", "4i", 0.3194, 0, 0.0152], ["U", "2a", 0, 0, 0], ["S", "4i", 0.189, 0, 0.1448], ["S", "4i", 0.4818, 0, 0.2166]], "relaxed_in": "r²SCAN+rVV10", "starting_structure": "a calculated one from the Alexandria database"}, "ground_state": {"method": "r²SCAN+rVV10", "program": "dft", "energy_above_hull_meV_per_atom": null}, "notes_on_the_results": {"notes": ["By their coarse meshes of k-points, the list's energies can be several meV off.", "The magnetic order is undecided, since the lowest states are too close to rank with confidence. One of them has opposed spins and no net moment, and the values are for another.", "This is the lowest state found from 13 collinear starts. The list's distances and energies, per U, are from rougher runs with fewer k-points, on the structure relaxed from parallel spins. With the full k-points, and relaxed only where that promised a gain, the best other state lies within 0.1 meV per U of it. In the rougher runs, an opposed order at −0.3 meV per U has a gap in r²SCAN+rVV10 that is 0.05 eV wider than parallel spins'. The list leaves out further states.", "The gap can differ in other magnetic orders that lie close in energy.", "The f electrons can settle in several states here, and a plain start needn't reach the lowest. So after a first relaxation and search of the magnetic orders, the DFT code searched for it, on coarse settings and with no symmetry imposed. The r²SCAN+rVV10 structure and order were then found again, starting from that search's orbitals, which have less symmetry than the structure that is given, as the final ones may. A lower state may still exist, as in a larger cell. The starts and orders that this record tells of are the second search's. Each search of the orbitals was also tried with a negligible U, of 10⁻⁶ eV, which can change where it ends. The crystal isn't compared with competing phases, since their orbitals weren't searched in that way. The ground state wasn't run with spin–orbit coupling."]}}